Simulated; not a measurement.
{"step": "CH3OH* → CH3* + OH*", "covered_by": "PF3*, 3 in the cell, or 2.9 a nm²", "face": "Ru(0001)", "about": "Part of a network of reactions for the thermal atomic layer deposition of Ru on itself. The slab was cut from the crystal at rev-vdW-DF2's lattice (a = 2.711, c = 4.276 Å), and is 6.4 Å thick, with its lowest 50% of atoms held. In rev-vdW-DF2's tests of this slab with Cl, CO and an adatom, a finer k-mesh than the energies' moved an energy of adsorption by up to 0.01 eV (0.5%), a wider cell (where the site was the same) by 0.01 eV (0.6%), and more held layers by 0.07 eV (3.3%), where the percentages are of those energies' mean size.", "method": "Plane-wave PAW DFT in our DFT code. rev-vdW-DF2 made the structures and vibrations, from starts that learned potentials proposed, and r²SCAN+rVV10, optB88-vdW and RPBE are single points on those structures. optB88-vdW is close kin to rev-vdW-DF2, so their agreement shows little. RPBE has no dispersion, so it binds large fragments too weakly, to the slab and to each other. A star marks what is adsorbed. Energies are electronic, with no zero-point energy unless they say so. PET-MAD ran with D3 dispersion. The slab is Ru64, with its lowest 32 atoms held, in a cell of 1.02 nm² by 22.5 Å, with a dipole correction. Its k-mesh is 2×2 shifted for structures and 3×3 shifted for energies, which are extrapolated from a Gaussian smearing of 0.2 eV. Each energy had a search for lower electronic states. rev-vdW-DF2's also tested for a magnet, and the other methods have spin only where it found one. In a bond or a structure the slab's atoms are marked (s) and the layer's (l), and z is from the slab's highest atom under the layer alone. Atoms count as bonded within 1.22 times the sum of their covalent radii plus 0.1 Å, and hollows of different stacking aren't told apart. Wavenumbers are with the slab held still, so by the reduced mass the stretch of a bond to one of its atoms is too low, by up to about half where that atom is much the lighter. The layer is held still too, so the stretch of a heavy atom's bond to one of its light atoms can be several times too low. The layer's copies are spectators, and whatever the equation names is added to them. Every structure has that same count, which stay whole on the slab but are arranged anew, and its energy is taken against the layer alone, as its own search arranged it, which needn't be the lowest way. What is added can squeeze the spectators into the rest of a small cell, which can cost more than on a wide face at this coverage. Only a metal atom that is added, bare or in a complex, may bond to spectators, and not if one of its ligands is their like. Any other bond to one counts as another species, and so as another step. Whether such a layer would form, or last at a process's temperature, isn't tested here. Each reactant and product is at its lowest found, in a cell of its own with the whole layer.", "the_layer_alone_in_rev-vdW-DF2": {"copies_by_their_bonds": {"P to 1 Ru": 3}}, "search": "The learned potential PET-MAD began 18 scans and 40 guesses with the bonds half made, tried tops in 112 further arrangements of the spectators, and refined the lowest. DFT tried 2 of its lowest paths, and a lower one may exist. Moves between sites, of the spectators too, are taken to be faster than the step.", "known_errors": ["Against 15 barriers of small molecules on Ru, Rh, Ir and NiAl, derived from measurements (three are those of functionals that match molecular beams, one of them RPBE), the mean absolute error was 0.41 eV (46% of the mean size) in rev-vdW-DF2, 0.50 (55%) in r²SCAN+rVV10, 0.35 (39%) in optB88-vdW and 0.16 (18%) in RPBE. On average rev-vdW-DF2 put the 7 from the gas 0.56 eV (77%) too low, the 5 splittings on the surface 0.29 eV (31%) too low and the 3 recombinations 0.28 eV (22%) too high. In rev-vdW-DF2, 29 differences between them of over 0.2 eV (0.87 on average) were 58% off, and 86% had the right sign. So rev-vdW-DF2 missed our pass mark (0.2 eV and 25%, with differences under 50% off and 85% right in sign). RPBE met it. Trends between faces are barely tested. No measured case had a halogen, a precursor or a large ligand, or was on Mo or a silicide.", "That check is of clean faces. Among spectators only two values were checked, water's binding among O on Ru and CO's barrier to burning among O on Rh (with 0.44 of a layer, against the measured 0.5), and the mean absolute error was 0.18 eV (20% of the mean size) in rev-vdW-DF2, 0.33 (37%) in r²SCAN+rVV10, 0.18 (21%) in optB88-vdW and 0.27 (30%) in RPBE. These are too few for a pass.", "A lower arrangement may exist. A fragment that is no step's reactant has seldom had such a start.", "Of 161 random states and tops on covered faces, a search twice as long from another seed found one lower by over 0.1 eV for 29 (18%), by 1.12 eV at most, and only a higher one for 25. It found one for 1 of the 2 that had none.", "In 14 random cases with no spin in the narrower cells, VASP's r²SCAN+rVV10 gave the saddles' heights over their two ends within 0.008 eV of this program's on average (1.0% of their mean size), and 0.04 eV at worst."], "outcome": "The top is a saddle that was converged on DFT's forces, with a negative curvature along its mode. DFT relaxations from its two sides gave the structures before and after it. Those could stop at 0.05 eV/Å, so either may be a shelf and no true minimum.", "top_above_the_reactants_eV": {"covered": {"rev-vdW-DF2": 1.69, "r²SCAN+rVV10": 1.69, "optB88-vdW": 1.67, "RPBE": 1.89, "range": "0.22 eV, 13% of their mean size (0.02 eV without RPBE)"}, "clean": {"rev-vdW-DF2": 1.68, "r²SCAN+rVV10": 1.83, "optB88-vdW": 1.67, "RPBE": 1.82}}, "top_above_the_free_molecule_eV": {"covered": {"rev-vdW-DF2": 0.76, "r²SCAN+rVV10": 0.61, "optB88-vdW": 0.67, "RPBE": 1.69, "range": "1.08 eV, 116% of their mean size (0.15 eV without RPBE)", "signs": "agree"}, "clean": {"rev-vdW-DF2": 0.92, "r²SCAN+rVV10": 0.91, "optB88-vdW": 0.88, "RPBE": 1.7}}, "top_above_the_products_eV": {"covered": {"rev-vdW-DF2": 2.5, "r²SCAN+rVV10": 2.66, "optB88-vdW": 2.33, "RPBE": 2.27, "range": "0.39 eV, 16% of their mean size (0.33 eV without RPBE)"}, "clean": {"rev-vdW-DF2": 2.64, "r²SCAN+rVV10": 2.95, "optB88-vdW": 2.5, "RPBE": 2.38}}, "reaction_energy_eV": {"covered": {"rev-vdW-DF2": -0.8, "r²SCAN+rVV10": -0.96, "optB88-vdW": -0.66, "RPBE": -0.38, "range": "0.58 eV, 83% of their mean size (0.30 eV without RPBE)", "signs": "agree"}, "clean": {"rev-vdW-DF2": -0.96, "r²SCAN+rVV10": -1.12, "optB88-vdW": -0.83, "RPBE": -0.56}}, "rise_of_the_top_from_the_clean_face_eV": {"rev-vdW-DF2": -0.16, "r²SCAN+rVV10": -0.29, "optB88-vdW": -0.21, "RPBE": -0.01, "range": "0.28 eV, 167% of their mean size (0.13 eV without RPBE)", "signs": "too near zero to tell"}, "rates": {"about": "By transition-state theory, at kT/h over the highest in free energy of the top and the two sides, with no tunnelling, diffusion or count of equivalent paths. Where two fragments meet, a constant is per site, and is to be multiplied by both coverages. The adsorbate's atoms vibrate harmonically on a rigid slab, with imaginary modes and those under 50 cm⁻¹ raised to that, which understates the entropy of what is loosely bound. They leave out the layer's own vibrations and the entropy of its arrangements.", "°C": [200, 300, 400], "forward": {"rev-vdW-DF2_zero_point_change_to_the_top_eV": -0.17, "rev-vdW-DF2_prefactor_over_the_top_at_300_°C_per_s": "1.4e+13", "log10_rate_constant_per_s": {"rev-vdW-DF2": [-3.2, -0.3, 1.8], "r²SCAN+rVV10": [-3.2, -0.3, 1.8], "optB88-vdW": [-3.0, -0.1, 2.0], "RPBE": [-5.3, -2.0, 0.3], "range": [2.3, 1.9, 1.7], "range_without_RPBE": [0.2, 0.2, 0.2]}}, "backward": {"rev-vdW-DF2_zero_point_change_to_the_top_eV": 0.02, "rev-vdW-DF2_prefactor_over_the_top_at_300_°C_per_s": "1.2e+14", "log10_rate_constant_per_s": {"rev-vdW-DF2": [-12.8, -8.0, -4.7], "r²SCAN+rVV10": [-14.5, -9.4, -5.9], "optB88-vdW": [-11.0, -6.5, -3.4], "RPBE": [-10.3, -6.0, -3.0], "range": [4.2, 3.4, 2.9], "range_without_RPBE": [3.5, 2.9, 2.5]}}, "from_the_gas": {"about": "Of an ideal gas that is trapped at every collision, and then either leaves or takes this step, on 15 sites a nm². It assumes a free way to where the path begins, which may be a ready hole in the layer, so the real chance may be orders of magnitude lower.", "collisions_per_site_and_s_at_10_Pa": [14000.0, 13000.0, 12000.0], "log10_chance_per_collision_if_the_way_in_is_free": {"rev-vdW-DF2": [-10.4, -8.9, -7.9], "r²SCAN+rVV10": [-8.8, -7.6, -6.8], "optB88-vdW": [-9.4, -8.1, -7.2], "RPBE": [-20.2, -17.0, -14.8], "range": [11.4, 9.4, 8.0], "range_without_RPBE": [1.6, 1.3, 1.1]}}}, "in_rev-vdW-DF2": {"apart": {"CH3OH*": "O to 1 Ru", "CH3*": "C to 3 Ru", "OH*": "O to 3 Ru"}, "along_the_path": {"before": {"eV_against_the_top_on_the_structures_mesh": -1.59, "parting_C1–O5_Å": 1.45, "bonded": "O to 1 Ru"}, "top": {"eV_against_the_top_on_the_structures_mesh": 0.0, "parting_C1–O5_Å": 2.2, "bonded": "O to 2 Ru"}, "after": {"eV_against_the_top_on_the_structures_mesh": -2.37, "parting_C1–O5_Å": 3.23, "bonded": "C to 3 Ru; O to 2 Ru"}}, "at_the_top": {"bonds_to_the_slab_Å": {"O5–Ru(s)": [2.16, 2.18]}, "own_bonds_Å": {"C1–H2": 1.09, "C1–H3": 1.09, "C1–H4": 1.09, "O5–H6": 0.98}, "bader_charge_e": -0.23, "bader_charges_e": {"C1": -0.01, "H2": 0.07, "H3": 0.07, "H4": 0.07, "O5": -0.99, "H6": 0.56}, "work_function_eV": {"the_layer_alone": 5.68, "with_it": 5.25}, "moment_of_the_cell_μB": 0.29, "wavenumbers_cm-1": "435i 59 99 123 137 203 352 486 604 628 730 947 1344 1366 3006 3172 3188 3478", "to_the_nearest_spectators_Å": ["H6–F(l) 2.17", "H6–F(l) 2.80", "O5–F(l) 3.31"], "structure_Å": "C1 0.00 0.00 2.83; H2 -0.63 0.84 2.53; H3 -0.41 -1.00 2.77; H4 0.75 0.20 3.59; O5 1.79 -0.47 1.64; H6 2.50 -0.02 2.14; Ru(s) 2.24 -1.68 -0.10; Ru(s) 0.90 0.60 -0.04; F(l) 2.93 1.91 3.05; F(l) 5.16 -0.21 2.98; F(l) 2.28 -3.47 2.96"}}, "doubts": ["Some of these results are doubtful; see the notes after them."], "notes_on_the_results": {"doubts": ["The top had the program's warning on its electronic state: unconfirmed state."]}, "run_times": ["a search for a fragment's layers with the learned potential PET-MAD (96 atoms): 1,696 s on 16 vCPUs (AMD EPYC).", "anneals by molecular dynamics, and relaxations with a learned potential, and not DFT (76 atoms): 89 s on one shared H100.", "relaxations with a learned potential, and not DFT (76 atoms): 2 s on one shared H100.", "rev-vdW-DF2 relaxation of a slab in our DFT code, 4 runs (76 atoms): 71 to 138 s each on 16 vCPUs (AMD EPYC).", "rev-vdW-DF2 single point on a slab in our DFT code, with a search for lower electronic states, 3 runs (76 to 82 atoms): 54 to 412 s each on 16 vCPUs (AMD EPYC, Intel Xeon).", "a search for a fragment's poses with the learned potential PET-MAD (70 atoms): 134 s on 16 vCPUs (AMD EPYC).", "a search for a step's saddles with the learned potential PET-MAD, 2 runs (70 to 82 atoms): 1,470 to 1,972 s each on 16 vCPUs (AMD EPYC).", "a search for a fragment's poses among spectators with the learned potential PET-MAD (82 atoms): 432 s on 16 vCPUs (Intel Xeon).", "rev-vdW-DF2 search for a saddle and its ends in our DFT code, with the learned potential PET-MAD choosing the steps (82 atoms): 982 s on 16 vCPUs (AMD EPYC).", "r²SCAN+rVV10 single point on a slab in our DFT code, with a search for lower electronic states, 2 runs (76 to 82 atoms): 126 to 3,321 s each on 16 vCPUs (AMD EPYC, Intel Xeon).", "optB88-vdW single point on a slab in our DFT code, with a search for lower electronic states, 2 runs (76 to 82 atoms): 47 to 316 s each on 16 vCPUs (AMD EPYC, Intel Xeon).", "RPBE single point on a slab in our DFT code, with a search for lower electronic states, 2 runs (76 to 82 atoms): 32 to 146 s each on 16 vCPUs (AMD EPYC).", "rev-vdW-DF2 force constants of an adsorbate by finite differences in our DFT code (82 atoms): 483 s on 16 vCPUs (AMD EPYC)."]}